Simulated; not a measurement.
{"conductor": "Ir (fcc)", "boundary": "Σ11 (113)[1-10] symmetric tilt boundary", "disorientation_deg": 50.5, "guest": "Cl", "series": ["The resistance that guests add to the Σ11 (113)[1-10] symmetric tilt boundary of Ir (fcc)", "The resistance that Cl adds to conductors' grain boundaries"], "method": "Landauer transmission at zero bias between two semi-infinite perfect crystals, from plane-wave PAW DFT in our DFT code, in r²SCAN, PBEsol, LAK (the meta-GGA of Lebeda, Aschebrock and Kümmel) and PBEsol+SOC (with spin–orbit coupling), all on one structure. The junction's potential comes from a slab of 43 atoms, with about 15 Å or more of each crystal, k-points that span 38 Å or more, a Gaussian smearing of 0.1 eV and no search for lower electronic states. Each crystal's potential comes from a bulk run of its own. The plane waves fade out smoothly around 570 eV in r²SCAN, 390 eV in PBEsol, 570 eV in LAK and 390 eV in PBEsol+SOC. The conductance per area, G, is averaged over the electrons' energies at 300 K, with the atoms at rest, and is summed over 1,841 inequivalent k-points in r²SCAN, which the program refined. With G₁ and G₂ the perfect crystals' ballistic conductances, the specific resistance is 1/G − (1/G₁ + 1/G₂)/2, a formula that takes the arriving electrons' directions to be randomised. 1 fΩ m² is 10⁻¹⁵ Ω m². Those sizes and methods are of the cell with 8.16 guests per nm². The clean boundary has the same cutoffs, in its own repeat.", "structure_found_by": "The clean boundary is flat, ordered and at 0 K. 2,755 trials on interatomic potentials, ranked by the learned potential PET-MAD, proposed its forms. r²SCAN relaxed the best in a periodic bicrystal, whose boundaries are about 13 Å apart, and this is the lowest that ended soundly, or the simplest that ties with it. It was then set between two perfect crystals at r²SCAN's lattice, which were held at the offset of that bicrystal's grains, and r²SCAN relaxed the 20 Å between them again, in a slab with about 7 Å or more of each. At 1.17 guests per nm², a learned potential proposed the guest's sites, r²SCAN relaxed 5 of them, and the lowest sound one was taken. Each denser cell starts from that site in a smaller repeat, with no new search, so it needn't be the lowest form at its coverage, and whether it would form wasn't calculated. Every cell was relaxed as a bicrystal with guests at one of its two boundaries, whose grains could part and slide, and then between perfect crystals as the clean one was. The guests are an ordered array, and not a random one. The dilute guest had no moment over 0.1 μB, so no cell has spin.", "tests": "On 15 ordered grain boundaries in 11 conductors, 25 Å of each crystal in the slab changed the resistance by at most 0.5%. Relaxing a region about 10 Å thicker around each of those boundaries changed its resistance by at most 2%. As a second code, SIESTA with TBtrans repeated 200 of our smaller ordered boundaries in PBEsol, on the same structures and by the same formula. Of those, 95 had a guest, and 183 were drawn at random. It gave no result on 2 more. Our DFT code's whole resistance differed from SIESTA's by a median 1.3%, and by at most 20%. In seven null tests, in which the guest was the host's own atom in a shaken supercell, the resistance came within 1.5% of the clean boundary's, and our margin for a real change is twice that. Without the refined run, what the guests add in the main method moved by a median 0.2% of the clean boundary's resistance, and by at most 3%, in 51 cells of 19 cases. A null test at copper's coherent twin was then 3.6% off, so without that run the margin is 7% at a boundary that reflects under a tenth.", "lab_check": "We found no usable measurement of what a known amount of an impurity adds to a boundary's resistance. On elemental metals' clean boundaries this method missed its lab check, as in earlier studies, since real polycrystals resisted up to several times as much.", "the_dilute_site": {"about": "In r²SCAN, PBEsol and RPBE, on r²SCAN's structures, scaled to each method's lattice, at a fixed length and at 0 K. A negative energy favours the boundary over the guest's lowest site in the bulk. In 20 tests, twice the area moved such an energy by about 0.04 eV on average (3 to 6% of the mean size), and by 0.2 eV at most. The lab check above isn't of these energies.", "sort": "in place of Ir", "distance_from_the_boundary's_plane_A": 0.87, "segregation_energy_eV": {"r²SCAN": -1.23, "PBEsol": -1.13, "RPBE": -1.11}}, "by_coverage": [{"guests_per_nm2": 1.17, "guests'_spacing_along_their_rows_and_between_those_A": [9.0, 9.5], "doubts": ["Some of these results are doubtful; see the notes after them."], "results": {"r²SCAN": {"specific_resistance_fOhm_m2": 0.349, "conductance_per_fOhm_m2": 1.19, "perfect_crystal's_ballistic_conductance_per_fOhm_m2": 2.04, "percent_of_channels_reflected": 41.6, "program's_estimate_of_the_k_sum's_error_in_the_conductance_percent": 0.8}, "PBEsol": {"specific_resistance_fOhm_m2": 0.343, "conductance_per_fOhm_m2": 1.204, "perfect_crystal's_ballistic_conductance_per_fOhm_m2": 2.05, "percent_of_channels_reflected": 41.3, "program's_estimate_of_the_k_sum's_error_in_the_conductance_percent": 0.8}, "LAK": {"specific_resistance_fOhm_m2": 0.365, "conductance_per_fOhm_m2": 1.157, "perfect_crystal's_ballistic_conductance_per_fOhm_m2": 2.0, "percent_of_channels_reflected": 42.2, "program's_estimate_of_the_k_sum's_error_in_the_conductance_percent": 0.8}, "PBEsol+SOC": {"specific_resistance_fOhm_m2": 0.389, "conductance_per_fOhm_m2": 1.106, "perfect_crystal's_ballistic_conductance_per_fOhm_m2": 1.94, "percent_of_channels_reflected": 43.0, "program's_estimate_of_the_k_sum's_error_in_the_conductance_percent": 0.9}}, "clean_boundary's_specific_resistance_fOhm_m2": {"r²SCAN": 0.284, "PBEsol": 0.279, "LAK": 0.298, "PBEsol+SOC": 0.328}, "added_resistance_fOhm_m2": {"r²SCAN": 0.065, "PBEsol": 0.064, "LAK": 0.067, "PBEsol+SOC": 0.061}, "added_as_percent_of_the_clean": {"r²SCAN": 23, "PBEsol": 23, "LAK": 22, "PBEsol+SOC": 19}, "agreement": "All 4 methods with a value have it raise the resistance, by 19% to 23%.", "in_r²SCAN": {"guest's_neighbours_within_1.25_times_its_shortest_bonds_A": {"Ir": [2.26, 2.31, 2.67, 2.67, 2.82, 2.82]}, "widening_over_the_clean_boundary_A": 0.02, "grains'_slide_from_the_start_A": 0.04, "largest_change_in_a_distance_under_3.5_A_from_the_start_A": 0.02, "guest's_Bader_charge_e": -0.33}, "notes_on_the_results": {"doubts": ["In r²SCAN and PBEsol and LAK and PBEsol+SOC this cell or the clean one lacks the second, refined self-consistent run, so their difference is less sure."]}}, {"guests_per_nm2": 2.72, "guests'_spacing_along_their_rows_and_between_those_A": [6.1, 6.0], "doubts": ["Some of these results are doubtful; see the notes after them."], "results": {"r²SCAN": {"specific_resistance_fOhm_m2": 0.447, "conductance_per_fOhm_m2": 1.066, "perfect_crystal's_ballistic_conductance_per_fOhm_m2": 2.04, "percent_of_channels_reflected": 47.6, "program's_estimate_of_the_k_sum's_error_in_the_conductance_percent": 0.7}, "PBEsol": {"specific_resistance_fOhm_m2": 0.437, "conductance_per_fOhm_m2": 1.082, "perfect_crystal's_ballistic_conductance_per_fOhm_m2": 2.05, "percent_of_channels_reflected": 47.2, "program's_estimate_of_the_k_sum's_error_in_the_conductance_percent": 0.8}, "LAK": {"specific_resistance_fOhm_m2": 0.467, "conductance_per_fOhm_m2": 1.036, "perfect_crystal's_ballistic_conductance_per_fOhm_m2": 2.01, "percent_of_channels_reflected": 48.4, "program's_estimate_of_the_k_sum's_error_in_the_conductance_percent": 0.7}, "PBEsol+SOC": {"specific_resistance_fOhm_m2": 0.473, "conductance_per_fOhm_m2": 1.011, "perfect_crystal's_ballistic_conductance_per_fOhm_m2": 1.94, "percent_of_channels_reflected": 47.8, "program's_estimate_of_the_k_sum's_error_in_the_conductance_percent": 0.8}}, "clean_boundary's_specific_resistance_fOhm_m2": {"r²SCAN": 0.284, "PBEsol": 0.279, "LAK": 0.298, "PBEsol+SOC": 0.328}, "added_resistance_fOhm_m2": {"r²SCAN": 0.163, "PBEsol": 0.158, "LAK": 0.169, "PBEsol+SOC": 0.145}, "added_as_percent_of_the_clean": {"r²SCAN": 57, "PBEsol": 57, "LAK": 57, "PBEsol+SOC": 44}, "agreement": "All 4 methods with a value have it raise the resistance, by 44% to 57%.", "in_r²SCAN": {"guest's_neighbours_within_1.25_times_its_shortest_bonds_A": {"Ir": [2.28, 2.33, 2.46, 2.65]}, "widening_over_the_clean_boundary_A": 0.06, "grains'_slide_from_the_start_A": 0.19, "largest_change_in_a_distance_under_3.5_A_from_the_start_A": 0.41, "guest's_Bader_charge_e": -0.33}, "notes_on_the_results": {"doubts": ["In r²SCAN and PBEsol and LAK and PBEsol+SOC this cell or the clean one lacks the second, refined self-consistent run, so their difference is less sure."]}}, {"guests_per_nm2": 8.16, "guests'_spacing_along_their_rows_and_between_those_A": [2.7, 4.5], "doubts": ["Some of these results are doubtful; see the notes after them."], "results": {"r²SCAN": {"specific_resistance_fOhm_m2": 1.22, "conductance_per_fOhm_m2": 0.5863, "perfect_crystal's_ballistic_conductance_per_fOhm_m2": 2.04, "percent_of_channels_reflected": 71.2, "program's_estimate_of_the_k_sum's_error_in_the_conductance_percent": 0.7}, "PBEsol": {"specific_resistance_fOhm_m2": 1.14, "conductance_per_fOhm_m2": 0.6145, "perfect_crystal's_ballistic_conductance_per_fOhm_m2": 2.05, "percent_of_channels_reflected": 70.0, "program's_estimate_of_the_k_sum's_error_in_the_conductance_percent": 0.7}, "LAK": {"specific_resistance_fOhm_m2": 1.31, "conductance_per_fOhm_m2": 0.5537, "perfect_crystal's_ballistic_conductance_per_fOhm_m2": 2.01, "percent_of_channels_reflected": 72.4, "program's_estimate_of_the_k_sum's_error_in_the_conductance_percent": 0.8}, "PBEsol+SOC": {"specific_resistance_fOhm_m2": 1.17, "conductance_per_fOhm_m2": 0.5945, "perfect_crystal's_ballistic_conductance_per_fOhm_m2": 1.94, "percent_of_channels_reflected": 69.3, "program's_estimate_of_the_k_sum's_error_in_the_conductance_percent": 0.8}}, "clean_boundary's_specific_resistance_fOhm_m2": {"r²SCAN": 0.284, "PBEsol": 0.279, "LAK": 0.298, "PBEsol+SOC": 0.328}, "added_resistance_fOhm_m2": {"r²SCAN": 0.931, "PBEsol": 0.86, "LAK": 1.01, "PBEsol+SOC": 0.838}, "added_as_percent_of_the_clean": {"r²SCAN": 327, "PBEsol": 308, "LAK": 338, "PBEsol+SOC": 255}, "agreement": "All 4 methods with a value have it raise the resistance, by 255% to 338%.", "in_r²SCAN": {"guest's_neighbours_within_1.25_times_its_shortest_bonds_A": {"Ir": [2.3, 2.3], "Cl": [2.72, 2.72]}, "widening_over_the_clean_boundary_A": 1.67, "grains'_slide_from_the_start_A": 1.4, "largest_change_in_a_distance_under_3.5_A_from_the_start_A": 2.27, "guest's_Bader_charge_e": -0.34}, "notes_on_the_results": {"doubts": ["From its start at the searched site the grains slid by 1.4 Å, and neighbours' distances changed by up to 2.3 Å. So the boundary has changed its form, and the added resistance includes that.", "The guests push the grains 1.7 Å further apart, so they may have parted them, and no method here has dispersion.", "In r²SCAN and PBEsol and LAK and PBEsol+SOC this cell or the clean one lacks the second, refined self-consistent run, so their difference is less sure.", "In the transmission's longer slab r²SCAN leaves a force of 0.11 eV/Å on a relaxed atom."]}}], "the_boundary": {"about": "In r²SCAN, for the clean boundary in the periodic bicrystal. A bond joins atoms within 3.28 Å. An atom is disturbed if its neighbours lie, as a root mean square, over a tenth of the shortest bond from their places in either grain.", "lattice_constants_A": [3.845, 3.845, 3.845], "energy_J_m2": 0.605, "excess_volume_A3_per_A2": 0.13, "repeat's_area_A2": 12.3, "the_boundary's_plane_is": "a mirror", "disturbed_atoms_per_nm2": 24.5, "net_bonds_missing_per_nm2": 8.2, "shortest_distances_A": {"bicrystal": {"Ir–Ir": 2.58}, "bulk": {"Ir–Ir": 2.72}}}, "structure_at_8.16_guests_per_nm2": {"guest's_place_among_the_atoms_between_counted_from_0": 7, "repeat_in_the_plane_A": [[2.7188, 0.0, 0.0], [1.3594, 4.5086, 0.0]], "lower_crystal": {"fills_the_heights_below_A": 2.887, "vectors_A": [[-2.7188, 0.0, 0.0], [1.3594, -4.5086, 0.0], [1.3594, -2.0494, 1.1593]], "atoms_A": [["Ir", 2.13, 3.46, 6.945]]}, "atoms_between_A": [["Ir", 0.771, 0.59, 3.468], ["Ir", 3.491, 3.051, 4.645], ["Ir", 2.131, 1.002, 5.786], ["Ir", 2.132, 3.458, 6.932], ["Ir", 0.773, 1.397, 8.129], ["Ir", 3.492, 3.87, 9.256], ["Ir", 2.132, 1.857, 10.32], ["Cl", 2.135, 1.07, 12.485], ["Ir", 2.138, 1.884, 14.641], ["Ir", 3.497, 3.895, 15.708], ["Ir", 0.779, 1.424, 16.831], ["Ir", 2.138, 3.491, 18.032], ["Ir", 2.139, 1.03, 19.177], ["Ir", 3.498, 3.08, 20.315], ["Ir", 0.78, 0.624, 21.498], ["Ir", 2.139, 2.67, 22.653], ["Ir", 2.14, 0.209, 23.805]], "upper_crystal": {"fills_the_heights_above_A": 24.396, "vectors_A": [[2.7188, 0.0, 0.0], [-1.3594, 4.5086, 0.0], [-1.3594, 2.0494, 1.1593]], "atoms_A": [["Ir", 0.781, 0.62, 21.498]]}}, "run_times": ["r²SCAN relaxation between two leads, in our DFT code, 2 runs (29 atoms): 38 to 107 s each on 16 vCPUs (AMD EPYC).", "r²SCAN relaxation of a bicrystal and its third vector, in our DFT code, 2 runs (154 atoms): 13 to 21 s each on one H200.", "r²SCAN relaxation between two leads, in our DFT code, 2 runs (87 to 203 atoms): 24 to 45 s each on one H200.", "r²SCAN transmission in our DFT code (301 atoms): 578 s on one H200.", "PBEsol transmission in our DFT code (301 atoms): 404 s on one H100.", "LAK transmission in our DFT code (301 atoms): 565 s on one H200.", "transmission in our DFT code, with no result as it ran out of memory: 166 s on one H100.", "PBEsol+SOC transmission in our DFT code, in which at least one calculation stopped for want of memory: 3 s on 32 vCPUs (Intel Xeon).", "PBEsol+SOC transmission in our DFT code (301 atoms): 4,632 s on one H100.", "r²SCAN transmission in our DFT code, 2 runs (43 atoms): 221 to 655 s each on 16 vCPUs (AMD EPYC).", "PBEsol transmission in our DFT code, 2 runs (43 atoms): 177 to 453 s each on 16 vCPUs (AMD EPYC).", "LAK transmission in our DFT code, 2 runs (43 atoms): 226 to 693 s each on 16 vCPUs (AMD EPYC).", "PBEsol+SOC transmission in our DFT code, 2 runs (43 atoms): 541 to 4,729 s each on 32 vCPUs (AMD EPYC, Intel Xeon).", "r²SCAN relaxation of a bicrystal and its third vector, in our DFT code, 4 runs (22 to 66 atoms): 23 to 294 s each on 16 vCPUs (AMD EPYC).", "r²SCAN transmission in our DFT code (129 atoms): 2,165 s on 32 vCPUs (Intel Xeon).", "PBEsol transmission in our DFT code (129 atoms): 3,113 s on 32 vCPUs (Intel Xeon).", "LAK transmission in our DFT code (129 atoms): 2,370 s on 32 vCPUs (Intel Xeon).", "PBEsol+SOC transmission in our DFT code (129 atoms): 395 s on one H200."]}